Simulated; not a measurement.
{"formula": "NaNi4S2", "space_group": "Cmmm", "property": "orbital make-up of the electronic states", "method": {"name": "r²SCAN, with Löwdin's projections of the states", "program": "our DFT code", "known_error": "In our tests on 61 crystals, our DFT code and VASP agreed within 0.05 eV on a centre and 1 point on a share nine times in ten, but another choice of orbitals often changes a share by 10 to 60% of itself, and typically moves a centre by 0.1 eV, or by 0.3 for an early metal's d and 0.7 for a metal's p."}, "notes": ["Our DFT code projects the states on free atoms' orbitals, made orthogonal by Löwdin's method, and our own script averages over energy, so counts and shares are approximate.", "A shell's centre is the mean energy of the middle 80% of its filled states, over all its element's atoms, and its marks are the means around their 10% and 90% points. Its count includes its share of the bonds, so a formally empty shell has one too.", "Energies are from the Fermi level, and states are counted down to −12 eV, or −17 for S 3p. A shell may have gaps between its marks, so its centre is a mean and needn't be a level. Weight in a distant band can pull a mark far out, and the centre too.", "Densities of states are of both spins, and are converged to about 5%, except beside narrow peaks and in dips. Those at the Fermi level are averaged over about 0.1 eV, so beside a steep edge they take in its tail.", "The rest of the states lies in shells that aren't named, such as most elements' outer s, or in no orbital, as between the atoms. Most metals' empty p shells aren't projected on, so their neighbours' counts and shares take in part of that weight.", "The remaining notes are on the crystal's structure and ground state.", "r²SCAN can give a metal moments that are too large, or that the real one lacks, and can choose the wrong order."], "caution": "The crystal's structure or ground state is in some doubt; see the notes after the results.", "values": {"filled_shells": {"Ni 3d": {"electrons_per_atom": 8.8, "centre_eV": -2.19, "lower_mark_eV": -4.4, "upper_mark_eV": -0.7}, "S 3p": {"electrons_per_atom": 4.8, "centre_eV": -5.09, "lower_mark_eV": -6.8, "upper_mark_eV": -1.4}}, "states_at_the_fermi_level_per_eV_per_atom": 0.45, "mean_states_per_eV_per_atom_in_ranges_from_the_fermi_level": {"−1.5 to 0 eV": 1.15, "−0.3 to 0 eV": 0.53, "0 to 0.3 eV": 0.6, "0 to 1.5 eV": 0.49}, "shares_at_the_fermi_level_percent": {"Ni 3d": 73, "S 3p": 19, "the rest": 8}, "states_at_the_fermi_level_per_eV_per_atom_of_its_element": {"Ni 3d": 0.57, "S 3p": 0.3}}, "structure": {"cell": {"a": 3.569, "b": 15.595, "c": 3.594}, "sites": [["Na", "2a", 0, 0, 0], ["Ni", "4i", 0, 0.3077, 0], ["Ni", "4j", 0, 0.1941, 0.5], ["S", "4j", 0, 0.3894, 0.5]], "relaxed_in": "r²SCAN", "starting_structure": "a calculated one from the Alexandria database"}, "ground_state": {"method": "r²SCAN", "program": "our DFT code", "energy_above_hull_meV_per_atom": 31, "magnetic_order": "antiferromagnetic", "kind_of_order_is_decided_in_this_method": false}, "notes_on_the_results": {"notes": ["Within 1.5 eV of the Fermi level the density of states, per eV and atom and averaged over about 0.1 eV, is highest (2.10) at the lower end of that range. Within 1.5 eV of the Fermi level it is lowest (0.15) at the upper end of that range.", "The remaining notes are on the crystal's structure and ground state.", "The magnetic order is undecided, since the lowest states are too close to rank with confidence."]}, "run_times": {"this_property": ["Our DFT code, r²SCAN single point with density of states (14 atoms, 300 k-points, 1,620-point k-mesh for the density of states, spin-polarised): 3.0 min on 16 vCPUs (Intel Xeon)."]}}